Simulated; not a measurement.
{"formula": "Co2TaGa", "space_group": "Fm-3m", "property": "surface energy and work function", "of": {"face": "(1 1 0)", "termination": "Co2TaGa, with Co2TaGa at 2.09 Å beneath it as cut"}, "method": {"name": "r²SCAN on a slab", "program": "dft", "known_error": "In our r²SCAN tests on four faces of Fe and Ni, work functions were 0.25 to 1.0 eV too low, and Fe's mean surface energy matched measurement; other magnets' are untested."}, "notes": ["The slab was started in the crystal's magnetic order, and no other was tried at the face.", "The surface stress is rough: in our test on one face of a metal, it went from 0.8 to 1.9 N/m with the mesh and the thickness.", "The moments are sizes, for each element's outermost atoms, however deep those lie. Each is within a sphere whose radius is about 0.4 of its atom's shortest bond, so a change in that bond at the face changes the value by that alone.", "The cut breaks 16.2 Co–Co (2.96 Å), 16.2 Co–Ga (2.56 Å), 16.2 Co–Ta (2.56 Å) and 16.2 Ta–Ga (2.96 Å) bonds per nm², for the two new faces together.", "The slab is bare and stoichiometric. A learned potential (PET-OMat) chose its cut and starting positions, from which r²SCAN relaxed it. A reconstruction may have been missed, and no other thickness was tried.", "The values leave out spin–orbit coupling.", "The remaining notes are on the crystal's structure and ground state.", "r²SCAN can give a metal moments that are too large, or that the real one lacks, and can choose the wrong order."], "values": {"surface_energy_J_per_m2": 2.59, "work_function_eV": 4.6, "tensile_surface_stress_averaged_over_directions_N_per_m": 3.9, "outer_atoms_move_out_from_slab_middle_A": {"Co": -0.11, "Ta": -0.02, "Ga": 0.09}, "moment_within_spheres_of_topmost_atoms_μB": {"Co": 0.91}, "their_moment_within_spheres_in_the_crystal_μB": {"Co": 1.16}}, "structure": {"cell": {"a": 5.912}, "sites": [["Co", "8c", 0.25, 0.25, 0.25], ["Ta", "4a", 0, 0, 0], ["Ga", "4b", 0.5, 0.5, 0.5]], "relaxed_in": "r²SCAN", "starting_structure": "a measured one from the Crystallography Open Database", "slab": {"atoms": 20, "thickness_A": 10.5, "surface_cell": {"a": 4.18, "b": 5.91, "gamma": 90.0}}}, "ground_state": {"method": "r²SCAN", "program": "dft", "energy_above_hull_meV_per_atom": 0, "magnetic_order": "ferromagnetic"}, "run_times": {"this_property": ["The learned potential PET-OMat, first guess at the structure, which DFT may not use (4 atoms): 9 s on 4 vCPUs (AMD EPYC).", "The learned potential PET-OMat, screening and relaxations of candidate slabs, 3 runs (at most 96 atoms): from 20 s (1 face) to 59 s (7 faces) on 16 vCPUs, summing to 1.7 min.", "r²SCAN relaxation in a fixed cell, 5 runs (spin-polarised, cell with vacuum): from 21 s (12 atoms, 81 k-points, 5 steps) to 1.8 min (32 atoms, 49 k-points, 6 steps) on 16 vCPUs (AMD EPYC), summing to 4.7 min.", "r²SCAN single point, 7 runs (spin-polarised): from 18 s (12 atoms, 169 k-points, cell with vacuum) to 2.5 min (32 atoms, 100 k-points, cell with vacuum) on 16 vCPUs (AMD EPYC), summing to 6.7 min.", "r²SCAN single point, 3 runs (4 atoms, spin-polarised): from 54 s (3,211 k-points) to 2.1 min (4,160 k-points) on 4 vCPUs (AMD EPYC), summing to 4.0 min.", "Together these used 3.8 vCPU-hours.", "These runs were for 5 cuts of its faces together."]}}